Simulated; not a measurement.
{"formula": "Rb2CeSc2Se6", "space_group": "C2/m", "property": "spin–orbit splittings at the band edges", "method": {"name": "r²SCAN with spin–orbit coupling", "program": "dft", "known_error": "In our tests on 11 semiconductors with no atom heavier than tellurium, r²SCAN's split-off energies were typically 5% under the measured ones (in Carrier and Wei, arXiv:cond-mat/0403409), while its gaps are usually too narrow, and its spin splittings have had only one test against measurement (Sakano et al., arXiv:1205.3005)."}, "notes": ["The bands, and so the gap, were made self-consistent with spin–orbit coupling, with no atom moved.", "The crystal has an inversion, which with time reversal keeps every level twofold, so no band's spins are split.", "The remaining notes are on the crystal's structure and ground state.", "r²SCAN leaves the 4f electron of trivalent Ce at the Fermi level, which can make an insulator a metal. A partly filled 4f shell has several states in r²SCAN, and a calculation can end in one that is up to 0.1 eV per atom above the lowest."], "caution": "Some of these results are doubtful; see the notes after them.", "values": {"r²SCAN_gap_without_the_coupling_eV": 1.05, "r²SCAN_gap_with_the_coupling_eV": 0.92, "valence_top_at": "Γ", "conduction_bottom_at": "Γ", "valence_spin_splitting_meV": 0, "valence_spin_splitting_coefficient_α_eV_Å": 0, "conduction_spin_splitting_meV": 0, "conduction_spin_splitting_coefficient_α_eV_Å": 0}, "structure": {"cell": {"a": 6.919, "b": 12.068, "c": 8.357, "beta": 105.78}, "sites": [["Rb", "4g", 0, 0.1641, 0], ["Ce", "2c", 0, 0, 0.5], ["Sc", "4h", 0, 0.333, 0.5], ["Se", "4i", 0.2856, 0, 0.311], ["Se", "8j", 0.2346, 0.1724, 0.6884]], "relaxed_in": "r²SCAN+rVV10", "starting_structure": "a calculated one from the Alexandria database"}, "ground_state": {"method": "r²SCAN+rVV10", "program": "dft", "energy_above_hull_meV_per_atom": 21, "magnetic_order": "none"}, "notes_on_the_results": {"notes": ["Without the coupling, the valence edge at Γ has three levels within 470 meV. With it, the second pair of levels there lies 150 meV lower than the first, and the third 603 meV lower. The closest fit to one threefold level has a split-off energy of 295 meV. That doesn't count as a value, since levels so far apart may be unrelated, and fit by chance.", "Without the coupling, the conduction edge isn't a threefold level that lies clear of the other bands, so it gets no split-off energy.", "The remaining notes are on the crystal's structure and ground state.", "At its size, the gap in r²SCAN+rVV10 is typically 20 to 40% too narrow, by our tests, and can be under half the real one.", "Its Ce comes out tetravalent, with no moment, which is doubtful in a compound without N, O, F or Cl: in our tests Ce was trivalent in all 30 such compounds that had a gap and a measured structure, though most of their formulas ask for that. So the real crystal, if it exists, may have moments on Ce, and then a narrower gap or none, whatever the method's usual error."]}, "run_times": {"this_property": ["r²SCAN single point, 2 runs (11 atoms): 11 s (30 k-points) and 23 s (108 k-points) on 4 vCPUs.", "r²SCAN single point with band energies (11 atoms, 30 k-points, bands at 77 k-points): 10 s on 16 vCPUs (AMD EPYC).", "r²SCAN single point with band energies (11 atoms, 30 k-points, bands at 45 k-points): 21 s on 4 vCPUs (Intel Xeon).", "r²SCAN+SOC single point with band energies (11 atoms, 30 k-points, with a search for the band edges over many further k-points): 16 s on 16 vCPUs (AMD EPYC).", "Together these used 11 vCPU-minutes."]}}